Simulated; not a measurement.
{"formula": "Ca4Ag3", "space_group": "R-3m", "property": "optical response and colour of a metal", "method": {"name": "r²SCAN", "program": "dft", "known_error": "In our tests on 21 metals, its reflectance near 633 nm missed the measured one by 4 percentage points in the median, but by 19 to 28 in copper, TiN and AuAl₂, and in an earlier test by 38 in VN."}, "notes": ["The spectrum is that of independent particles, without local fields or spin–orbit coupling. The free electrons' damping isn't calculated, but taken as 0.1 eV. The transitions between bands are smeared by 0.1 eV, and their lifetimes, which would smooth peaks and dips, are left out.", "A reflectance is a flat surface's at normal incidence, and the colour is that of its mirror reflection in daylight. They and ε are means over polarisations. The film is free-standing and has that mean ε, and the sunlight is AM1.5G. The sphere is far smaller than the wavelength, and a value for a range is a mean over photon energy.", "r²SCAN puts the filled d bands of Ag too high, so any transitions from them begin too low, in a true metal by some tenths of an eV.", "The lowest plasmon is taken as the first energy at which ε₁ rises through zero with an ε₂ under 2, or under 5 if that zero is sharp. The strongest peak of energy loss can lie far higher."], "structure": {"cell": {"a": 5.202, "c": 25.407}, "sites": [["Ca", "6c", 0, 0, 0.1254], ["Ca", "6c", 0, 0, 0.3757], ["Ag", "3a", 0, 0, 0], ["Ag", "6c", 0, 0, 0.2518]], "relaxed_in": "r²SCAN", "starting_structure": "a calculated one from the Alexandria database"}, "values": {"unscreened_plasma_energy_of_free_electrons_eV": 3.79, "least_unscreened_plasma_energy_over_polarisations_eV": 3.63, "polarisation_of_plasmon_and_onset": "none, as they are those of the mean ε", "lowest_plasmon_eV": 7.33, "interband_onset_eV": null, "reflectance_percent": {"450 nm": 58, "550 nm": 65, "633 nm": 75, "650 nm": 76}, "permittivity_at_633_nm": {"ε1": -8.9, "ε2": 5.0}, "interband_ε2": {"0.5 eV": 89, "0.75 eV": 62, "1 eV": 34, "1.25 eV": 15, "1.5 eV": 9.2, "2 eV": 4.7, "3 eV": 2.9, "5 eV": 2.4}, "plasmonic_quality_−ε1/ε2_at_633_nm": 1.8, "colour_CIELAB": {"L*": 85, "a*": 4, "b*": 8, "C*": 8}, "sunlight_absorbed_by_an_opaque_piece_percent": 28, "daylight_through_a_10_nm_film_percent": 56, "width_of_hyperbolic_range_eV": 0.0, "absorption_of_a_small_sphere_in_water_um2_per_um3": {"400 to 700 nm": 56, "700 to 1350 nm": 4.3}, "mean_interband_ε2_from_800_to_2500_nm": 38}, "ground_state": {"method": "r²SCAN", "program": "dft", "energy_above_hull_meV_per_atom": 64, "magnetic_order": "none"}, "notes_on_the_results": {"notes": ["The free electrons' plasma energy is 3.79 eV (3.9 across c and 3.6 along c). The mean ε₁ first rises through zero at 3.61 eV, but with an ε₂ of 2.3 that is too damped to count as a plasmon. With such a loss a zero counts only if its width is under a fifth of its energy, and this one's width is 1.17 eV. The lowest zero that is sharp, or has little loss, is the plasmon at 7.33 eV. By axis, the lowest plasmons are: 7.31 eV (a zero at 3.64 eV is too damped) across c and 3.59 eV along c.", "Up to 8 eV, the mean ε₂ of the transitions between bands has local peaks of 3.9 at 4.1 eV and 3.8 at 5.9 eV. It is already over 1 at 0.3 eV, the lowest energy that is looked at, so no onset is given. A clear window, in which it stays under 1 just above the plasmon, is looked for only where the plasmon lies under 5 eV.", "At 633 nm, depending on the polarisation, it reflects 74% across c and 77% along c, a contrast of 4 points by the unrounded values.", "Between 0.5 and 5 eV, a small sphere of it in water absorbs with its most prominent peak at 3.18 eV, where its cross-section for each volume is 119 μm² per μm³ and ε is −2.5 + 2.4i. The sphere's plasmon needs ε₁ near −3.5 and a small ε₂.", "From 4.55 eV to 4.81 eV, ε₁ is negative for one polarisation and positive for another, and that is the widest of several such stretches. But to count as hyperbolic it has to be larger in size than ε₂ in both, and no such range is 0.05 eV wide. Within that stretch it comes nearest at 4.76 eV, where ε is −0.18 + 2.9i across c and 0.19 + 3.2i along c."]}, "run_times": {"this_property": ["r²SCAN single point with independent-particle optics (7 atoms, 338 k-points, 169-point k-mesh for the optics, 125 bands, k·p interpolation between the k-points): 53 s on 4 vCPUs (AMD EPYC)."]}}